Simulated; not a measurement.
{"formula": "K2PrErSe4", "space_group": "P2/m", "property": "refractive index and optical absorption", "method": {"name": "r²SCAN+rVV10 by independent particles, moved to HSE06's gap, without excitons, local fields, phonons or spin–orbit coupling", "program": "our DFT code", "known_error": "We have no test with 4f electrons held in the core, and in our tests on 54 other crystals with direct gaps over 1.2 eV, it missed the refractive index measured below the gap by 3% on average."}, "notes": ["The 4f electrons of Pr and Er are held in the core, so every transition from or to them is missing, and the real crystal can absorb light below these onsets.", "The onsets share the error of HSE06's gap. In our tests on six semiconductors with 4f electrons in the core, HSE06's gap was narrower than the measured one, mostly an edge of absorption, by 0.35 eV on average and by up to 0.6.", "The remaining notes are on the crystal's structure and ground state.", "Pr and Er are calculated as trivalent, with their 4f electrons held in the core, so those moments and levels are left out. Their PAW files are pslibrary's, regenerated with an added f projector that was set by agreement with VASP.", "The gap in r²SCAN+rVV10 is usually too narrow, but the 4f levels that are left out, above all Pr's and Tb's, can really lie inside a wide gap, and make the real one narrower still."], "structure": {"cell": {"a": 7.35, "b": 4.238, "c": 7.951, "beta": 107.91}, "sites": [["K", "1a", 0, 0, 0], ["K", "1e", 0.5, 0.5, 0], ["Pr", "1f", 0, 0.5, 0.5], ["Er", "1g", 0.5, 0, 0.5], ["Se", "2m", 0.2494, 0, 0.7133], ["Se", "2n", 0.2748, 0.5, 0.2921]], "relaxed_in": "r²SCAN+rVV10", "starting_structure": "a calculated one from the Alexandria database"}, "values": {"refractive_index_at_long_wavelengths": 2.29, "electronic_permittivity": 5.25, "refractive_index_at_589_nm": 2.45, "refractive_index_at_589_nm_by_polarisation": {"perpendicular to the ab plane": 2.32, "along b": 2.51, "along a": 2.52}, "birefringence_at_long_wavelengths": 0.139, "birefringence_at_589_nm": 0.195, "abbe_number": null, "onset_of_direct_absorption_at_1_per_μm_eV": 3.19, "onset_above_band_gap_eV": 0.57, "onset_of_direct_absorption_at_10_per_μm_eV": 3.42, "direct_absorption_at_589_nm_per_μm": 0, "efficiency_of_an_ideal_solar_cell_0.5_μm_thick_by_direct_absorption_percent": 3.6}, "ground_state": {"method": "r²SCAN+rVV10", "program": "our DFT code", "energy_above_hull_meV_per_atom": 10, "magnetic_order_without_4f_moments": "none"}, "notes_on_the_results": {"notes": ["Every transition is moved up by 0.47 eV, which makes the least direct gap 2.63 eV, as in HSE06. That is also its band gap, to within 0.02 eV.", "The transition across r²SCAN+rVV10's least direct gap, at Γ, is weak: its Kane energy 2|p|²/m is 0.09 eV, as a mean over polarisations. That is summed over the 2 transitions within about 0.03 eV of the lowest. The first transition at that point whose mean Kane energy is 1 eV or more lies 0.75 eV higher.", "Direct absorption that is under 1 per μm, but can still matter in a thick piece, begins at the least direct gap of 2.63 eV.", "Some polarisation reaches 1 per μm at 3.12 eV, and at 3.30 eV all of them do, a spread of 0.18 eV. The first polarisation lies along b and the last along c, 90° apart.", "Up to 10 eV, the mean ε₂, smoothed by 0.1 eV, has peaks of 7.9 at 4.0 eV, 8.3 at 6.6 eV and 7.8 at 7.5 eV.", "The mean index rises by 0.1464 from 656 to 486 nm, for an Abbe number of 9.9, which doesn't count, since the crystal absorbs at or near those wavelengths.", "Sunlight (AM1.5G) offers 4.8 mA/cm² above the band gap of 2.62 eV, of which a film 500 nm thick on a mirror, with no reflection at its front, absorbs 1.7. With only the radiative loss of a perfect absorber with that gap, a film's efficiency would be 3.6%."]}, "run_times": {"this_property": ["Our DFT code, HSE06 single point with band energies (8 atoms, 48 k-points, bands at 5 k-points): 2.1 min on 16 vCPUs (Intel Xeon).", "Our DFT code, r²SCAN+rVV10 single point with independent-particle optics (8 atoms, 72 k-points, 36-point k-mesh for the optics, 104 bands, k·p interpolation between the k-points): 1.7 min on 4 vCPUs (Intel Xeon).", "Our DFT code, r²SCAN+rVV10 single point with independent-particle optics (8 atoms, 72 k-points, 1 k-point for the optics, 26 empty bands): 55 s on 4 vCPUs (Intel Xeon).", "Together these used 44 vCPU-minutes."]}}